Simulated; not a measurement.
{"formula": "Tl2PbI2Cl2", "space_group": "I4/mmm", "property": "effective masses", "method": {"name": "r²SCAN+rVV10 without spin–orbit coupling or phonons, as the bare bands' conductivity masses, averaged over each edge's carriers at 300 K", "program": "The DFT code and BoltzTraP2 26.3.1", "known_error": "Without spin–orbit coupling, masses in compounds of Tl, Pb, Bi, Po or At can be far off, and in our tests on two lead chalcogenides were about four times the measured ones or more."}, "notes": ["A carrier's mass is the harmonic mean over directions.", "The distance to the next band is the least at one k-point, among the states within 0.1 eV of the edge.", "Spin–orbit coupling on its heavy atoms can change the masses markedly.", "Coordinates of k are in the reciprocal axes of the conventional cell.", "The remaining notes are on the crystal's structure and ground state.", "Without spin–orbit coupling, the gap in r²SCAN+rVV10 of a halide of Tl or Pb is typically about 10% too narrow.", "With spin–orbit coupling a gap in r²SCAN+rVV10 is usually too narrow, so it needn't be nearer the real one than the gap without."], "structure": {"cell": {"a": 5.515, "c": 17.572}, "sites": [["Tl", "4e", 0, 0, 0.3695], ["Pb", "2a", 0, 0, 0], ["I", "4e", 0, 0, 0.1804], ["Cl", "4c", 0, 0.5, 0]], "relaxed_in": "r²SCAN+rVV10", "starting_structure": "a calculated one from the Open Quantum Materials Database"}, "values": {"electron_mass_mₑ": 0.52, "electron_masses_by_direction_mₑ": {"in the ab plane": 0.36, "along c": 4.3}, "electron_density_of_states_mass_mₑ": 2.6, "effective_density_of_conduction_states_at_300_K_per_cm3": 1.1e+20, "conduction_bottom_at": "zone-boundary point k = (0.5, 0.5, 0)", "distance_to_the_next_conduction_band_eV": 0.0, "hole_mass_mₑ": 0.36, "hole_masses_by_direction_mₑ": {"in the ab plane": 0.25, "along c": 2.6}, "hole_density_of_states_mass_mₑ": 0.7, "effective_density_of_valence_states_at_300_K_per_cm3": 1.5e+19, "valence_top_at": "zone-boundary point k = (0.5, 0.5, 0)", "distance_to_the_next_valence_band_eV": 1.01}, "ground_state": {"method": "r²SCAN+rVV10", "program": "dft", "energy_above_hull_meV_per_atom": 81, "magnetic_order": "none"}, "run_times": {"this_property": ["r²SCAN+rVV10 single point with band energies, 2 runs (7 atoms, 32 k-points): 8 s (bands at 1 k-point) and 12 s (bands at 30 k-points) on 4 vCPUs (Intel Xeon).", "r²SCAN+rVV10 single point with band energies, 5 runs (7 atoms, 32 k-points): from 8 s (bands at 253 k-points) to 30 s (bands at 320 k-points) on 16 vCPUs (Intel Xeon), summing to 85 s.", "BoltzTraP2, band interpolation and Boltzmann transport (7 atoms, 4 bands, 691 irreducible k-points): 13 s on 4 vCPUs (Intel Xeon).", "Together these used 25 vCPU-minutes."]}}